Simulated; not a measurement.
{"title": "GaCl₃(g) → GaCl₂* + Cl*, at an adatom and the nearest rest atom (bare Ga and bare N) on GaN(000-1)-2×2 with Ga adatoms", "sort": "dissociative adsorption", "process": "epitaxy on GaN from the vapour, or its doping, pretreatment or contamination", "equation": "GaCl₃(g) → GaCl₂* + Cl*", "surface": "GaN(000-1)-2×2 with Ga adatoms: the face that ends in N, with one adatom over a hollow and one rest atom in each 2×2 unit. It is clean. The site is an adatom and the nearest rest atom (Ga and N), which are bare. In the equation, * marks a group on the surface.", "molecules": ["gallium trichloride"], "series": [{"series": "dissociative adsorption, as the reaction changes (crystal: GaN; face: (000-1)-2×2 with metal adatoms; cover of the other sites: none; at an adatom and the nearest rest atom (bare Ga and bare N))", "what_changes": "the reaction", "here": "GaCl₃(g) → GaCl₂* + Cl*"}, {"series": "dissociative adsorption, as the face changes (reaction: GaCl₃(g) → GaCl₂* + Cl*; crystal: GaN; cover of the other sites: none)", "what_changes": "the face", "here": "(000-1)-2×2 with metal adatoms, at an adatom and the nearest rest atom (bare Ga and bare N)"}, {"series": "dissociative adsorption, as the crystal changes (reaction: GaCl₃(g) → GaCl₂* + Cl*; face: (000-1)-2×2 with metal adatoms; cover of the other sites: none; site: an adatom and the nearest rest atom)", "what_changes": "the crystal", "here": "GaN, at an adatom and the nearest rest atom (bare Ga and bare N)"}], "method": {"slab": "The slab has 8 atomic layers, and was built at the bulk's r²SCAN+rVV10 lattice constants. Its lowest two layers are held, as is the underside's ending of H on three dangling bonds in four and NH₃ on the fourth. The top's reconstruction and cover were chosen, and weren't tested against others. For this record DFT relaxed all but the 45 held atoms of the slab's 120 (Ga₅₁N₅₁H₁₈), in a periodic cell of 11.01 by 11.01 Å at 120° (1.05 nm²) that is 27.5 Å high.", "dft": "Plane-wave PAW DFT in our DFT code, with a cutoff of 510 eV (around which the plane waves fade out), a 2×2 mesh of k-points shifted from Γ by 0.5 and 0.5 of a step, Gaussian smearing of 0.02 eV and a dipole correction. Each gas is one molecule in a box, at the same cutoff. Structures were converged on r²SCAN+rVV10's own forces, to 0.03 eV/Å unless a doubt says otherwise, by our optimiser, in which a learned potential only chooses the next point. Each energy is then a single point with a search for lower electronic states, magnetic ones included. The values in HSE06-D3(BJ), rev-vdW-DF2, RPBE and ωB97M-V are such single points on r²SCAN+rVV10's structures, and not those methods' own minima or saddles. RPBE has no dispersion term, so can put a state that dispersion binds, as it does a large adsorbed molecule, far too high.", "search": "Paths were searched with the potential PET-MAD (PET-MAD-S 1.6, learned from r²SCAN without spin), with D3(BJ) added. From 2 choices of reacting atoms it relaxed 95 poses with the bonds half made, tried to climb from 5 of them to saddles, and drove the bonds from 10 other starts, and found 8 paths, repeats included. The choices were of these sorts: GaCl₂ goes to the Ga adatom and Cl to the N rest atom; GaCl₂ goes to the N rest atom and Cl to the Ga adatom. One of the lowest paths was then tried in DFT. Each saddle has a negative curvature in DFT, and was followed down on both sides. A lower path, or another reaction altogether, may exist. Any barrier between the gas and the path's start wasn't searched for in DFT.", "zero_point_terms": "They are harmonic, from the vibrations of 12 atoms at and around the reacting bonds, with all the others held. Each is for r²SCAN+rVV10's own states, and needn't suit a method whose value is between others.", "warnings": "The optimiser's points go through the program's interface for dynamics, which can warn of a trajectory's energy whenever the search jumps to an unrelated structure. A real change of electronic state at a given structure shows against its single point, and is then listed as a doubt."}, "known_errors": ["This sort of step missed our check against measurements. Against 3 measured activation energies of hydrides' and HCl's sticking on Si(001) and Ge(001), with zero-point terms added and the lowest of our mechanisms for each, r²SCAN+rVV10 was off by 0.33 eV on average (98% of their mean size), and too low in each. On the same structures the error was 0.26 eV (77%) in HSE06-D3(BJ), 0.21 eV (62%) in rev-vdW-DF2, 0.19 eV (57%) in RPBE. An apparent activation energy of sticking is only a rough measure of the saddle's energy from the gas.", "In 94 random steps of this kind, a second search with two to four times the tries found a path more than 0.1 eV lower, or one with no barrier, in 6, where barriers averaged 1.0 eV. Six slower ones hadn't ended, and neither search can find a mechanism that wasn't among its routes.", "On our structures, mostly of non-metals, VASP's single points repeated 133 of r²SCAN+rVV10's barriers to 0.008 eV on average (1% of their mean size), and 159 reaction energies to 0.012 eV (1%). A finer k-mesh moved such values by under 0.01 eV on average (under 1%), and by 0.17 eV at most.", "Energies are electronic ones, extrapolated to no smearing, with no zero-point, thermal or entropy terms and no spin–orbit coupling. They hold for this slab and coverage, and the slab's size wasn't varied for this case."], "reacting_bonds": {"site_and_mechanism": "GaCl₂ goes to the N rest atom and Cl to the Ga adatom", "bonds_to_form": ["Ga121–N4", "Cl122–Ga119"], "bonds_to_break": ["Ga121–Cl122"]}, "outcome": "One saddle was found on the path.", "values": [{"quantity": "barrier", "definition": "The energy of the saddle less that of the path's start.", "eV": {"r²SCAN+rVV10": 0.46, "HSE06-D3(BJ)": 0.42, "rev-vdW-DF2": 0.42, "RPBE": 0.23, "ωB97M-V": 0.41}, "agreement": "The slab's 4 methods with dispersion span 0.05 eV, or 11% of r²SCAN+rVV10's value.", "zero_point_term_to_add_eV": {"r²SCAN+rVV10": -0.01}}, {"quantity": "saddle's energy from the gas", "definition": "The energy of the saddle less that of the reactants apart. It's negative where the saddle lies below the gas's level.", "eV": {"r²SCAN+rVV10": -3.96, "HSE06-D3(BJ)": -4.4, "rev-vdW-DF2": -3.49, "RPBE": -2.63, "ωB97M-V": -4.4}, "agreement": "The slab's 4 methods with dispersion agree on the sign, and span 0.91 eV, or 23% of r²SCAN+rVV10's value. RPBE, without dispersion, has the same sign as r²SCAN+rVV10.", "zero_point_term_to_add_eV": {"r²SCAN+rVV10": 0.02}}, {"quantity": "reverse barrier", "definition": "The energy of the saddle less that of the path's end.", "eV": {"r²SCAN+rVV10": 0.59, "HSE06-D3(BJ)": 0.68, "rev-vdW-DF2": 0.46, "RPBE": 0.54, "ωB97M-V": 0.65}, "agreement": "The slab's 4 methods with dispersion span 0.22 eV, or 37% of r²SCAN+rVV10's value.", "zero_point_term_to_add_eV": {"r²SCAN+rVV10": 0.0}}, {"quantity": "adsorption energy", "definition": "The energy of the path's start less that of the reactants apart. It's negative where the gas binds, before it reacts. Only places near the reacting sites were searched.", "eV": {"r²SCAN+rVV10": -4.42, "HSE06-D3(BJ)": -4.83, "rev-vdW-DF2": -3.91, "RPBE": -2.86, "ωB97M-V": -4.81}, "agreement": "The slab's 4 methods with dispersion agree on the sign, and span 0.92 eV, or 21% of r²SCAN+rVV10's value. RPBE, without dispersion, has the same sign as r²SCAN+rVV10.", "zero_point_term_to_add_eV": {"r²SCAN+rVV10": 0.03}}, {"quantity": "reaction energy", "definition": "The energy of the path's end less that of the reactants apart. It's negative where the step releases energy. The product is the minimum in which this path ends, and may not be the lowest.", "eV": {"r²SCAN+rVV10": -4.54, "HSE06-D3(BJ)": -5.08, "rev-vdW-DF2": -3.95, "RPBE": -3.17, "ωB97M-V": -5.05}, "agreement": "The slab's 4 methods with dispersion agree on the sign, and span 1.13 eV, or 25% of r²SCAN+rVV10's value. RPBE, without dispersion, has the same sign as r²SCAN+rVV10.", "zero_point_term_to_add_eV": {"r²SCAN+rVV10": 0.03}}], "rate_constants": {"about": "log₁₀ of rates in s⁻¹ over one saddle at one site, by harmonic transition-state theory. Each takes its method's energies, and r²SCAN+rVV10's quantum vibrations of the atoms that the zero-point terms cover, with those under 50 cm⁻¹ raised to that. The spread is that of the methods with dispersion. It isn't the whole error, since tunnelling, other paths, anharmonic motion and the other atoms' entropy are left out. None is given where a barrier is too low for the theory, or from a molecule that the method binds by under 3kT. They haven't been checked against measurements, and aren't rates of growth or etching.", "tables": [{"of": "From the path's start over the saddle. The molecule can desorb instead, so this doesn't rank gases by how readily they react.", "rates": [{"celsius": 700, "log10_per_second": {"r²SCAN+rVV10": 10.8, "HSE06-D3(BJ)": 11.0, "rev-vdW-DF2": 11.0, "RPBE": 12.0, "ωB97M-V": 11.1}, "spread_in_decades": 0.3}, {"celsius": 900, "log10_per_second": {"r²SCAN+rVV10": 11.2, "HSE06-D3(BJ)": 11.4, "rev-vdW-DF2": 11.4, "RPBE": 12.2, "ωB97M-V": 11.4}, "spread_in_decades": 0.2}, {"celsius": 1100, "log10_per_second": {"r²SCAN+rVV10": 11.5, "HSE06-D3(BJ)": 11.6, "rev-vdW-DF2": 11.6, "RPBE": 12.3, "ωB97M-V": 11.7}, "spread_in_decades": 0.2}]}, {"of": "Backwards from the path's end over the saddle.", "rates": [{"celsius": 700, "log10_per_second": {"r²SCAN+rVV10": 9.7, "HSE06-D3(BJ)": 9.2, "rev-vdW-DF2": 10.3, "RPBE": 9.9, "ωB97M-V": 9.3}, "spread_in_decades": 1.1}, {"celsius": 900, "log10_per_second": {"r²SCAN+rVV10": 10.2, "HSE06-D3(BJ)": 9.8, "rev-vdW-DF2": 10.7, "RPBE": 10.4, "ωB97M-V": 9.9}, "spread_in_decades": 0.9}, {"celsius": 1100, "log10_per_second": {"r²SCAN+rVV10": 10.6, "HSE06-D3(BJ)": 10.2, "rev-vdW-DF2": 11.0, "RPBE": 10.7, "ωB97M-V": 10.3}, "spread_in_decades": 0.8}]}]}, "states": {"about": "All of these are r²SCAN+rVV10's, unless a key names another method. An atom's number is its place in the cell, and a bonded neighbour is any atom within about 1.3 times the sum of the covalent radii, which at a saddle can be a mere contact. Energies count from the surface before the step, with any arriving gas far away. An imaginary wavenumber is from DFT's curvature along a direction that the optimiser's model gave, so its size is a lower limit. A slab's gap and edges are those of the whole thin slab at its k-points, surface states and underside included, so they aren't the material's own. Those points omit Γ, so they can overstate even the slab's gap, and serve only to compare states. Where a molecule has no bound empty level, its LUMO is a state of its box. The dipole is the whole cell's, and is positive where its positive end is on top.", "in_order": [{"state": "the surface before the step", "is": "a minimum", "bonded_neighbours_Å": {"N4": "Ga16 1.85, Ga13 1.85, Ga18 1.85", "Ga119": "N5 1.95, N8 1.95, N10 1.95"}, "bader_charges_e": {"N4": -1.61, "Ga119": 1.39}, "gap_eV": {"r²SCAN+rVV10": 1.23, "HSE06-D3(BJ)": 1.93}, "band_edges_from_the_vacuum_eV": {"r²SCAN+rVV10": {"highest_filled": -5.01, "lowest_empty": -3.78}, "HSE06-D3(BJ)": {"highest_filled": -5.23, "lowest_empty": -3.3}}, "dipole_e_Å": -0.21}, {"state": "the arriving gas", "is": "a molecule of GaCl₃", "lengths_Å": {"Ga121–Cl122": 2.1}, "bonded_neighbours_Å": {"Ga121": "Cl122 2.10, Cl123 2.10, Cl124 2.10", "Cl122": "Ga121 2.10"}, "bader_charges_e": {"Ga121": 1.61, "Cl122": -0.54}, "homo_lumo_gap_eV": {"r²SCAN+rVV10": 5.66, "HSE06-D3(BJ)": 6.6}}, {"state": "the path's start", "is": "a minimum", "energy_eV": -4.42, "lengths_Å": {"Ga121–N4": 1.86, "Cl122–Ga119": 2.48, "Ga121–Cl122": 2.3}, "bonded_neighbours_Å": {"N4": "Ga121 1.86, Ga16 1.96, Ga13 1.96, Ga18 1.96", "Ga119": "N8 1.98, N5 1.98, N10 1.99, Cl122 2.48", "Ga121": "N4 1.86, Cl122 2.30, Cl123 2.30, Cl124 2.30", "Cl122": "Ga121 2.30, Ga119 2.48"}, "bader_charges_e": {"N4": -1.62, "Ga119": 1.55, "Ga121": 1.65, "Cl122": -0.58, "sum over the atoms from the gas": -0.09}, "gap_eV": {"r²SCAN+rVV10": 1.54, "HSE06-D3(BJ)": 2.3}, "dipole_e_Å": -0.38, "other_bonds_since_the_reactants": "Ga118–Cl124 and Ga120–Cl123 formed"}, {"state": "the saddle", "is": "a saddle", "energy_eV": -3.96, "lengths_Å": {"Ga121–N4": 1.82, "Cl122–Ga119": 2.16, "Ga121–Cl122": 3.87}, "angles_deg": {"Cl122–Ga121–N4": 99, "Ga121–Cl122–Ga119": 82}, "imaginary_wavenumber_per_cm": 35, "bonded_neighbours_Å": {"N4": "Ga121 1.82, Ga13 1.97, Ga16 1.97, Ga18 1.99", "Ga119": "N10 2.01, N8 2.05, N5 2.05, Cl122 2.16", "Ga121": "N4 1.82, Cl123 2.20, Cl124 2.20", "Cl122": "Ga119 2.16"}, "bader_charges_e": {"N4": -1.59, "Ga119": 1.64, "Ga121": 1.61, "Cl122": -0.61, "sum over the atoms from the gas": -0.09}, "gap_eV": {"r²SCAN+rVV10": 1.45, "HSE06-D3(BJ)": 2.21}, "dipole_e_Å": -0.54, "other_bonds_since_the_reactants": "Ga118–Cl124 and Ga120–Cl123 formed"}, {"state": "the path's end", "is": "a minimum", "energy_eV": -4.54, "lengths_Å": {"Ga121–N4": 1.95, "Cl122–Ga119": 2.13, "Ga121–Cl122": 5.76}, "bonded_neighbours_Å": {"N4": "Ga13 1.93, Ga16 1.93, Ga121 1.95, Ga18 1.96", "Ga119": "N10 2.03, N5 2.06, N8 2.06, Cl122 2.13", "Ga121": "N4 1.95, N11 2.11, N2 2.11, Cl124 2.49, Cl123 2.49", "Cl122": "Ga119 2.13"}, "bader_charges_e": {"N4": -1.64, "Ga119": 1.65, "Ga121": 1.64, "Cl122": -0.59, "sum over the atoms from the gas": -0.07}, "gap_eV": {"r²SCAN+rVV10": 2.08, "HSE06-D3(BJ)": 2.9}, "dipole_e_Å": -0.85, "other_bonds_since_the_reactants": "N2–Ga121, N11–Ga121, Ga118–Cl124 and Ga120–Cl123 formed"}]}, "structures": {"about": "Positions in Å of the reacting groups and the atoms that hold them, with the vacuum along +z. The slab is periodic in its plane, so two bonded atoms may be printed a cell apart. The minima and saddles are r²SCAN+rVV10's.", "the path's start": "N2 7.38 0.11 16.71; N4 4.59 1.59 16.69; N5 1.91 3.27 16.71; N8 4.47 4.75 16.71; N10 1.91 6.21 16.78; N11 4.47 -1.57 16.71; Ga13 3.69 0.03 15.90; Ga16 6.38 1.59 15.90; Ga18 3.69 3.14 15.90; Ga118 8.18 1.59 17.75; Ga119 2.79 4.71 17.75; Ga120 2.79 -1.53 17.75; Ga121 4.59 1.58 18.55; Cl122 3.58 3.33 19.65; Cl123 3.59 -0.17 19.65; Cl124 6.60 1.58 19.65", "the saddle": "N2 7.36 0.12 16.74; N4 4.60 1.56 16.65; N5 1.91 3.27 16.74; N8 4.46 4.75 16.74; N10 1.91 6.22 16.77; N11 4.47 -1.55 16.74; Ga13 3.67 0.02 15.87; Ga16 6.41 1.60 15.87; Ga18 3.67 3.17 15.95; Ga118 8.22 1.61 17.72; Ga119 2.75 4.76 17.87; Ga120 2.74 -1.55 17.72; Ga121 4.82 1.18 18.42; Cl122 3.04 4.26 19.95; Cl123 3.53 -0.05 19.71; Cl124 6.54 1.68 19.71", "the path's end": "N2 7.20 0.11 16.79; N4 4.64 1.50 16.65; N5 1.91 3.27 16.78; N8 4.46 4.75 16.78; N10 1.91 6.21 16.70; N11 4.56 -1.41 16.79; Ga13 3.61 0.08 15.82; Ga16 6.38 1.68 15.82; Ga18 3.71 3.11 16.05; Ga118 8.17 1.65 17.80; Ga119 2.73 4.80 17.89; Ga120 2.74 -1.49 17.80; Ga121 5.40 0.18 17.88; Cl122 2.72 4.81 20.02; Cl123 3.78 -0.54 19.62; Cl124 6.84 1.22 19.62"}, "run_times": ["relaxations with the learned potential PET-MAD and D3(BJ) (120 atoms): 26 s on 8 vCPUs (Intel Xeon).", "search for the step's paths with the learned potential PET-MAD and D3(BJ) (124 atoms): 2,771 s on 16 vCPUs (AMD EPYC).", "r²SCAN+rVV10 relaxation in our DFT code, with the learned potential PET-MAD choosing the steps, 2 runs (120 to 124 atoms): 55 to 83 s each on 16 vCPUs (AMD EPYC).", "r²SCAN+rVV10 single point in our DFT code, with a search for lower electronic states, 5 runs (120 to 124 atoms): 145 to 376 s each on 16 vCPUs (AMD EPYC, Intel Xeon).", "r²SCAN+rVV10 relaxation of a molecule in our DFT code, with the learned potential PET-MAD choosing the steps (4 atoms): 15 s on 8 vCPUs (AMD EPYC).", "r²SCAN+rVV10 single point of a molecule in our DFT code, with a search for lower electronic states (4 atoms): 17 s on 8 vCPUs (AMD EPYC).", "r²SCAN+rVV10 search for saddles and their ends in our DFT code, with the learned potential PET-MAD choosing the steps (124 atoms): 1,361 s on 16 vCPUs (Intel Xeon).", "rev-vdW-DF2 single point of a molecule in our DFT code, with a search for lower electronic states (4 atoms): 13 s on 8 vCPUs (AMD EPYC).", "RPBE single point of a molecule in our DFT code, with a search for lower electronic states (4 atoms): 8 s on 8 vCPUs (AMD EPYC).", "HSE06-D3(BJ) single point of a molecule in our DFT code, with a search for lower electronic states (4 atoms): 15 s on 8 vCPUs (AMD EPYC).", "ωB97M-V single point of a molecule in our DFT code, with a search for lower electronic states (4 atoms): 29 s on 8 vCPUs (AMD EPYC).", "rev-vdW-DF2 single point in our DFT code, with a search for lower electronic states (120 atoms): 91 s on 16 vCPUs (AMD EPYC).", "RPBE single point in our DFT code, with a search for lower electronic states (120 atoms): 56 s on 16 vCPUs (AMD EPYC).", "HSE06-D3(BJ) single point in our DFT code, with a search for lower electronic states (120 atoms): 28 s on one H200.", "ωB97M-V single point in our DFT code, with a search for lower electronic states (120 atoms): 4,981 s on 16 vCPUs (AMD EPYC 9755).", "rev-vdW-DF2 single points on 3 structures in our DFT code, with a search for lower electronic states (124 atoms): 511 s on 16 vCPUs (Intel Xeon).", "RPBE single points on 3 structures in our DFT code, with a search for lower electronic states (124 atoms): 604 s on 16 vCPUs (Intel Xeon).", "HSE06-D3(BJ) single points on 3 structures in our DFT code, with a search for lower electronic states (124 atoms): 76 s on one H100.", "ωB97M-V single points on 3 structures in our DFT code, with a search for lower electronic states (124 atoms): 161 s on one H100.", "r²SCAN+rVV10 force constants by finite differences in our DFT code, 4 runs (120 to 124 atoms): 1,033 to 2,650 s each on 16 vCPUs (AMD EPYC, AMD EPYC 9755, Intel Xeon).", "r²SCAN+rVV10 force constants by finite differences in our DFT code (4 atoms): 50 s on 8 vCPUs (AMD EPYC)."]}